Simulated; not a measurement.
{"formula": "ZnF2", "space_group": "P4_2/mnm", "property": "orbital make-up of the electronic states", "method": {"name": "r²SCAN, with Löwdin's projections of the states", "program": "our DFT code", "known_error": "In our tests on 61 crystals, our DFT code and VASP agreed within 0.05 eV on a centre and 1 point on a share nine times in ten, but another choice of orbitals often changes a share by 10 to 60% of itself, and typically moves a centre by 0.1 eV, or by 0.3 for an early metal's d and 0.7 for a metal's p."}, "notes": ["Our DFT code projects the states on free atoms' orbitals, made orthogonal by Löwdin's method, and our own script averages over energy, so counts and shares are approximate.", "A shell's centre is the mean energy of the middle 80% of its filled states, over all its element's atoms, and its marks are the means around their 10% and 90% points. Its count includes its share of the bonds, so a formally empty shell has one too.", "What a shell has below the lowest energy that is counted, as in the 2s bands of N, O and F, is left out, so its count can be short.", "In our tests against measurement (in arXiv:1505.05245 and arXiv:2007.11150), r²SCAN put the d states of Zn and Cd 1.6 to 3.2 eV too high.", "Energies are from the valence-band top, and states are counted down to −12 eV, or −17 for Zn 3d. A shell may have gaps between its marks, so its centre is a mean and needn't be a level. Weight in a distant band can pull a mark far out, and the centre too.", "The shares of the highest filled and the lowest empty state are means over any states that are degenerate with them. Those within 0.3 eV can differ, since a flatter band nearby can outweigh that state.", "The remaining notes are on the crystal's structure and ground state.", "The gap of a halide in r²SCAN is typically 25 to 35% too narrow, by our tests."], "caution": "Some of these results are doubtful; see the notes after them.", "values": {"filled_shells": {"Zn 3d": {"electrons_per_atom": 10.0, "centre_eV": -2.96, "lower_mark_eV": -4.7, "upper_mark_eV": -1.0}, "F 2p": {"electrons_per_atom": 5.8, "centre_eV": -2.91, "lower_mark_eV": -5.1, "upper_mark_eV": -0.9}}, "shares_within_0.3_eV_of_the_valence_band_top_percent": {"F 2p": 57, "Zn 3d": 43, "the rest": 1}, "shares_within_0.3_eV_of_the_conduction_band_bottom_percent": {"F 2p": 2, "the rest": 98}, "shares_of_the_highest_filled_state_percent": {"F 2p": 52, "Zn 3d": 47, "the rest": 1}, "shares_of_the_lowest_empty_state_percent": {"the rest": 100}}, "structure": {"cell": {"a": 4.704, "c": 3.126}, "sites": [["Zn", "2a", 0, 0, 0], ["F", "4f", 0.3032, 0.3032, 0]], "relaxed_in": "r²SCAN", "starting_structure": "a measured one from the Crystallography Open Database"}, "ground_state": {"method": "r²SCAN", "program": "our DFT code", "energy_above_hull_meV_per_atom": 0, "magnetic_order": "none"}, "notes_on_the_results": {"notes": ["The rest of the states lies in shells that aren't named, such as most elements' outer s, or in no orbital, as between the atoms. At the conduction-band bottom it is so large that the named shells are a poor description. Most metals' empty p shells aren't projected on, so their neighbours' counts and shares take in part of that weight."]}, "run_times": {"this_property": ["Our DFT code, r²SCAN single point with density of states (6 atoms, 288 k-points, 2,592-point k-mesh for the density of states): 11 s on 4 vCPUs (AMD EPYC)."]}}